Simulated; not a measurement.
{"formula": "TlUCl6", "space_group": "C2/m", "property": "band gap", "method": {"name": "HSE06, without phonons or spin–orbit coupling", "program": "dft", "known_error": "We have no test on such magnets, and in our tests on four magnetic dioxides of actinides HSE06 missed the measured gap by 0.3 eV on average."}, "notes": ["Whether the gap is direct is judged in the zone of the magnetic cell, which is twice as large as the crystal's primitive cell and folds its bands.", "Spin–orbit coupling, which is left out, splits a partly filled f shell, and may change this gap markedly.", "The remaining notes are on the crystal's structure and ground state.", "A partly filled 5f shell has several states in r²SCAN, and a calculation can end in one that is up to 0.1 eV per atom above the lowest, with another gap and another ranking of the magnetic orders. In our tests against measurement, r²SCAN bound uranium's fluorides and chlorides too strongly, by 0.06 to 0.24 eV per atom, and most at its highest valences.", "The ground state's moments on uranium are the spins alone, without the orbital moments that spin–orbit coupling brings. The real moments on uranium, and their order, may be quite different, or they may vanish.", "r²SCAN puts the filled 5f levels of uranium too high and the empty ones too low, so the real gap may be much wider than r²SCAN's, as it was by 1.5 to 2 eV in our tests of three dioxides.", "r²SCAN+rVV10 can choose the wrong magnetic order, or give one to a crystal that really has none."], "caution": "The crystal's structure or ground state is in some doubt; see the notes after the results.", "structure": {"cell": {"a": 8.018, "b": 9.77, "c": 6.244, "beta": 103.91}, "sites": [["Tl", "2a", 0, 0, 0], ["U", "2d", 0, 0.5, 0.5], ["Cl", "4i", 0.2124, 0, 0.5973], ["Cl", "8j", 0.1117, 0.3194, 0.7872]], "relaxed_in": "r²SCAN+rVV10", "starting_structure": "a calculated one from the Alexandria database"}, "values": {"band_gap_eV": 3.44, "gap_type": "indirect", "least_direct_gap_eV": 3.47, "band_gap_with_spin_orbit_eV": null}, "ground_state": {"method": "r²SCAN+rVV10", "program": "dft", "energy_above_hull_meV_per_atom": 0, "band_gap_eV": 1.69, "band_gap_with_spin_orbit_eV": 1.41, "magnetic_order": "antiferromagnetic"}, "notes_on_the_results": {"notes": ["HSE06 with spin–orbit coupling isn't set up here for magnets. The change that the coupling makes in r²SCAN+rVV10 would leave a gap of 3.16 eV, but what it does to this partly filled shell there needn't hold in HSE06.", "The remaining notes are on the crystal's structure and ground state.", "The crystal's relaxation moved far from the starting structure.", "The crystal's strongest bonds, judged by their lengths, formed layers before its relaxation, and now form a three-dimensional network."]}, "run_times": {"this_property": ["HSE06 single point with band energies, 2 runs (16 atoms, 18 k-points, bands at 4 k-points, spin-polarised): 3.6 to 5.6 min each on 16 vCPUs.", "PBEsol+U single point, 2 runs (16 atoms, 9 k-points, spin-polarised): 15 to 17 s each on 4 vCPUs (Intel Xeon).", "PBEsol+U search for the lowest filling of the orbitals (16 atoms, 9 k-points, spin-polarised, light settings): 72 s on 4 vCPUs (Intel Xeon).", "Together these used 2.6 vCPU-hours."]}}